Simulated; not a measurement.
{"material": "amorphous SiO₂/largely crystalline HfO₂ with an oxide layer of 75% Li and 25% Dy", "family": "dipole layers between amorphous silica and largely crystalline hafnia", "design": {"dopant": "Li", "codopant": "Dy", "share": 25}, "added_cations_1e14_per_cm2": {"Dy": 1.81, "Li": 5.44}, "method": "Learned potentials made this structure. NEP89 quenched the two films, and PET-MAD relaxed them, and then, with every mass set to 25 u, melted the middle of the stack at 5000 K, held it at 3200 K for 4.5 ps, cooled it to 1400 K in 9 ps and then to 100 K, and relaxed it. r²SCAN in our DFT code at 500 eV (PAW, Γ point, dipole correction) then relaxed it for up to 12 steps, towards 0.12 eV/Å. Atoms tagged 0 stayed where the potentials put them, and those tagged 2 moved as one body. The undoped stacks' and crystalline oxides' values were calculated beforehand in our DFT code, with the same PAW files. A threshold shift is the vacuum step of a blank, which is the same stack with a layer of HfO₂, less this stack's. The learned potential is poor for open 4f shells, so it melted Y in place of Dy, and only the DFT relaxation tells the two apart. There Dy is trivalent, with its 4f electrons held in the core, so their levels are left out of the gap.", "check_against_measurements": "This method missed its check: for six elements, differences between mean shifts were 0.32 V off, where 0.25 was allowed and predicting no change gives 0.44. That supports a large change's direction, and not its size. The other quantities are unchecked. Measured with Dy alone, in other stacks: about −0.25 V from a 1 nm cap, of which an unknown share reached the interface (Van Elshocht et al., Journal of Vacuum Science and Technology B 27, 209, 2009). No measured shift was compared for Li.", "limits": "There is no silicon channel, gate metal or fixed charge, and the layer was put at the interface by hand. The potentials have no explicit long-range electrostatics. PET-MAD's energies favour large dipoles more than r²SCAN's do, so it probably exaggerates differences between layers. The slab's free faces can set its gap. The melt's height is fixed by an assumed volume for each oxide, which the added thickness mostly repeats.", "note": "This is one small glass. Its step scatters from glass to glass by 0.6 to 1.2 V, depending on the layer, so only the mean of many is a prediction. A state's shares are as our DFT code divides it among the atoms, and another division would give other shares.", "caution": "Some of these results are doubtful; see the notes after them.", "zero_of_the_shifts": "The blank only adds HfO₂ to HfO₂, which should shift nothing, yet its vacuum step lies 0.26 ± 0.05 V from that of the stack with no layer, for an unknown cause. So the zero of these shifts is unsure by about that much, and those from the blank were mostly more negative than the measured ones.", "threshold_shift_of_all_cells_V": {"mean": -0.707, "standard_error": 0.075, "cells": 128, "mean_from_the_stack_with_no_layer": -0.443}, "r2SCAN": {"vacuum_step_hafnia_less_silica_eV": -2.003, "slab_gap_eV": 3.623, "highest_filled_state_shares": {"Si": 0.04, "O": 0.94, "Hf": 0.0, "Li": 0.01, "Dy": 0.01}, "lowest_empty_state_shares": {"Si": 0.0, "O": 0.4, "Hf": 0.59, "Li": 0.01, "Dy": 0.0}, "threshold_shift_V": 0.162, "largest_force_left_eV_per_angstrom": 0.099, "dopants": {"Dy": {"effective_coordination_number": 5.36, "oxygen_bond_angstrom": 2.278, "share_of_its_oxygens_on_Si": 0.55, "share_of_its_oxygens_on_Hf": 0.55}, "Li": {"effective_coordination_number": 2.91, "oxygen_bond_angstrom": 1.913, "share_of_its_oxygens_on_Si": 0.44, "share_of_its_oxygens_on_Hf": 0.69}}, "Si_O_Si_bridges": 42, "oxygens_on_one_Si": 12, "O_O_bonds": 0}, "structure_from_the_learned_potentials": {"cell_angstrom": [10.5, 10.5, 28.0], "elements": "Si O O O O Si Si O O O Si O Si O O Si Si O Si Si O O O O O O O Si O O Si O O O O O O O Si O Si Si O O Si O Si O O O O Si O O O O Si O O O Si O O Si O O Si O O Si Si Si O O O O Hf O O Hf Hf O O O O O Hf O O O O O Hf O O O Hf O O O O O O Hf O O Hf Hf Hf O O O O O Hf O O Hf Hf Hf O O Hf O O Hf O O O O Hf Hf O O Hf O Hf O Hf Hf O Hf Hf O O Li Li O Li Li Li O Dy Li O Dy O O", "tags": "11111010010010001101010101001101001111001001101010010010000111100101101111211121121112111212112221221111212212122111111222222121212211222212222211111111111111", "positions_angstrom": [[10.482, 3.18, 13.827], [6.325, 6.593, 11.596], [0.363, 8.83, 11.987], [6.649, 9.098, 12.269], [0.244, 4.006, 12.42], [1.683, 9.349, 5.971], [9.161, 6.88, 9.673], [3.358, 4.165, 8.567], [4.925, 0.256, 5.729], [8.224, 8.032, 10.334], [9.61, 0.079, 6.156], [5.833, 0.377, 8.196], [4.974, 2.282, 10.905], [0.012, 7.313, 8.848], [5.95, 8.423, 5.4], [5.747, 9.278, 8.466], [7.903, 2.428, 10.026], [4.715, 3.223, 12.175], [7.364, 8.308, 6.244], [5.784, 10.454, 12.494], [2.105, 6.207, 7.815], [9.552, 2.084, 16.203], [8.967, 1.576, 5.978], [9.215, 2.237, 13.431], [4.511, 8.769, 7.52], [5.698, 8.749, 9.97], [7.072, 8.589, 7.827], [4.584, 9.181, 5.926], [8.393, 1.181, 11.005], [2.166, 0.21, 12.203], [1.116, 0.447, 8.276], [5.208, 0.685, 11.202], [8.209, 4.13, 6.668], [3.106, 8.949, 5.248], [1.309, 2.257, 14.161], [2.709, 0.261, 15.589], [6.903, 1.07, 13.11], [0.423, 9.092, 14.77], [8.014, 2.541, 6.9], [8.266, 6.064, 8.568], [6.726, 7.994, 11.004], [0.682, 6.831, 7.443], [0.907, 7.991, 6.365], [9.104, 10.232, 13.274], [10.07, 8.905, 13.39], [1.533, 2.036, 8.261], [8.47, 1.062, 12.62], [8.243, 2.182, 8.472], [1.864, 5.701, 10.535], [2.145, 10.183, 7.283], [6.48, 2.259, 6.492], [1.596, 9.625, 11.203], [10.131, 0.107, 7.713], [10.202, 5.732, 6.787], [4.737, 10.346, 13.678], [7.892, 6.78, 6.074], [8.597, 5.654, 7.018], [3.987, 2.076, 7.301], [8.492, 9.428, 5.836], [9.675, 5.992, 10.919], [2.241, 1.813, 15.468], [3.941, 6.428, 9.68], [8.734, 3.66, 10.63], [5.31, 1.259, 6.933], [0.48, 10.253, 5.277], [3.585, 2.132, 9.997], [3.064, 2.584, 8.5], [1.178, 10.345, 9.783], [3.613, 6.455, 12.44], [2.675, 5.5, 9.134], [3.076, 6.854, 11.004], [9.356, 4.656, 11.735], [0.0, 7.763, 18.665], [5.127, 0.431, 17.008], [1.807, 9.308, 20.938], [2.199, 7.932, 17.212], [3.282, 9.784, 17.385], [6.467, 3.321, 15.462], [8.805, 9.308, 20.936], [6.822, 9.528, 17.356], [1.7, 6.489, 18.584], [3.557, 8.981, 22.751], [3.579, 5.858, 19.044], [4.907, 8.469, 17.675], [9.497, 7.054, 16.408], [1.802, 1.335, 20.736], [0.001, 3.909, 17.099], [8.621, 4.85, 17.018], [10.196, 2.714, 18.702], [5.306, 4.056, 20.937], [4.716, 3.197, 17.799], [8.807, 4.059, 20.94], [5.434, 6.744, 18.61], [3.833, 5.215, 14.721], [3.556, 1.288, 22.691], [0.055, 6.541, 22.701], [3.558, 10.42, 21.22], [5.327, 5.567, 17.029], [7.056, 6.539, 22.696], [1.807, 4.059, 20.935], [1.487, 2.323, 16.817], [6.825, 0.026, 19.068], [7.305, 7.74, 18.168], [3.674, 4.442, 16.449], [0.059, 3.73, 22.75], [2.613, 8.394, 10.88], [5.306, 7.835, 22.327], [0.055, 10.422, 21.221], [6.722, 4.021, 17.247], [7.055, 3.73, 22.752], [7.125, 2.511, 18.432], [0.055, 8.983, 22.75], [8.804, 1.336, 20.74], [3.671, 0.191, 19.089], [0.208, 8.649, 16.762], [10.296, 4.339, 14.969], [1.794, 5.042, 17.064], [5.354, 1.535, 18.712], [8.872, 6.498, 18.413], [8.805, 7.836, 22.327], [8.807, 6.587, 20.742], [3.557, 6.539, 22.699], [5.305, 2.584, 22.326], [5.304, 1.334, 20.74], [0.056, 1.289, 22.693], [10.299, 1.085, 17.663], [7.054, 8.981, 22.751], [9.126, 9.94, 17.222], [5.304, 6.582, 20.743], [6.814, 6.436, 14.675], [8.806, 2.584, 22.326], [1.805, 7.836, 22.33], [8.375, 4.904, 12.997], [7.055, 5.387, 19.084], [0.056, 5.174, 21.227], [5.307, 9.306, 20.934], [3.557, 5.173, 21.225], [7.057, 1.288, 22.697], [8.649, 5.988, 14.715], [7.057, 5.171, 21.225], [1.805, 6.587, 20.746], [1.806, 2.584, 22.322], [7.057, 10.422, 21.223], [3.556, 3.73, 22.75], [0.034, 5.253, 18.94], [8.741, 0.427, 15.34], [2.908, 10.05, 13.752], [3.625, 2.64, 15.365], [7.139, 8.419, 14.119], [2.472, 5.577, 13.554], [8.578, 2.746, 19.51], [9.111, 7.625, 13.65], [5.465, 5.315, 13.139], [2.494, 1.969, 11.971], [7.058, 10.072, 15.48], [5.592, 1.374, 15.056], [6.314, 2.736, 10.097], [1.246, 10.21, 17.742]]}, "structure_after_r2SCAN": {"cell_angstrom": [10.5, 10.5, 28.0], "elements": "Si O O O O Si Si O O O Si O Si O O Si Si O Si Si O O O O O O O Si O O Si O O O O O O O Si O Si Si O O Si O Si O O O O Si O O O O Si O O O Si O O Si O O Si O O Si Si Si O O O O Hf O O Hf Hf O O O O O Hf O O O O O Hf O O O Hf O O O O O O Hf O O Hf Hf Hf O O O O O Hf O O Hf Hf Hf O O Hf O O Hf O O O O Hf Hf O O Hf O Hf O Hf Hf O Hf Hf O O Li Li O Li Li Li O Dy Li O Dy O O", "tags": "11111010010010001101010101001101001111001001101010010010000111100101101111211121121112111212112221221111212212122111111222222121212211222212222211111111111111", "positions_angstrom": [[10.369, 3.184, 13.741], [6.294, 6.561, 11.569], [0.295, 8.811, 11.936], [6.605, 9.076, 12.243], [0.169, 4.025, 12.36], [1.683, 9.349, 5.971], [9.148, 6.898, 9.659], [3.358, 4.165, 8.567], [4.925, 0.256, 5.729], [8.202, 8.039, 10.327], [9.61, 0.079, 6.156], [5.833, 0.377, 8.196], [4.952, 2.259, 10.892], [0.012, 7.313, 8.848], [5.95, 8.423, 5.4], [5.747, 9.278, 8.466], [7.853, 2.437, 9.999], [4.68, 3.142, 12.205], [7.364, 8.308, 6.244], [5.729, 10.427, 12.43], [2.105, 6.207, 7.815], [9.376, 2.064, 16.067], [8.967, 1.576, 5.978], [9.101, 2.261, 13.341], [4.511, 8.769, 7.52], [5.67, 8.724, 9.958], [7.072, 8.589, 7.827], [4.584, 9.181, 5.926], [8.32, 1.17, 10.955], [2.086, 0.211, 12.184], [1.116, 0.447, 8.276], [5.208, 0.656, 11.114], [8.209, 4.13, 6.668], [3.106, 8.949, 5.248], [1.177, 2.245, 14.052], [2.549, 0.244, 15.471], [6.826, 1.05, 13.067], [0.326, 9.039, 14.702], [8.014, 2.541, 6.9], [8.266, 6.064, 8.568], [6.699, 7.965, 10.985], [0.682, 6.831, 7.443], [0.907, 7.991, 6.365], [9.045, 10.242, 13.227], [9.973, 8.888, 13.322], [1.533, 2.036, 8.261], [8.386, 1.055, 12.565], [8.243, 2.182, 8.472], [1.869, 5.708, 10.536], [2.145, 10.183, 7.283], [6.48, 2.259, 6.492], [1.539, 9.619, 11.182], [10.131, 0.107, 7.713], [10.202, 5.732, 6.787], [4.635, 10.336, 13.572], [7.892, 6.78, 6.074], [8.597, 5.654, 7.018], [3.987, 2.076, 7.301], [8.492, 9.428, 5.836], [9.656, 6.011, 10.906], [2.08, 1.794, 15.358], [3.934, 6.447, 9.664], [8.69, 3.672, 10.577], [5.31, 1.259, 6.933], [0.48, 10.253, 5.277], [3.557, 2.134, 10.001], [3.064, 2.584, 8.5], [1.144, 10.34, 9.771], [3.606, 6.494, 12.415], [2.675, 5.5, 9.134], [3.065, 6.879, 10.977], [9.286, 4.672, 11.681], [-0.204, 7.744, 18.57], [4.943, 0.428, 16.881], [1.578, 9.294, 20.803], [2.016, 7.917, 17.131], [3.098, 9.772, 17.265], [6.269, 3.37, 15.303], [8.577, 9.294, 20.802], [6.618, 9.515, 17.242], [1.497, 6.465, 18.459], [3.329, 8.968, 22.616], [3.368, 5.827, 18.922], [4.714, 8.456, 17.557], [9.335, 7.039, 16.323], [1.574, 1.321, 20.602], [-0.191, 3.907, 16.992], [8.426, 4.835, 16.886], [9.99, 2.696, 18.582], [5.078, 4.042, 20.802], [4.529, 3.189, 17.677], [8.578, 4.046, 20.805], [5.229, 6.724, 18.476], [3.669, 5.18, 14.622], [3.327, 1.275, 22.556], [-0.173, 6.527, 22.566], [3.329, 10.407, 21.085], [5.114, 5.562, 16.901], [6.828, 6.526, 22.561], [1.579, 4.045, 20.8], [1.302, 2.305, 16.694], [6.622, 0.016, 18.95], [7.1, 7.72, 18.035], [3.468, 4.427, 16.339], [-0.17, 3.716, 22.615], [2.578, 8.409, 10.866], [5.077, 7.821, 22.192], [-0.173, 10.409, 21.086], [6.521, 4.025, 17.103], [6.826, 3.716, 22.617], [6.933, 2.49, 18.26], [-0.173, 8.969, 22.615], [8.575, 1.322, 20.605], [3.471, 0.174, 18.963], [0.03, 8.641, 16.68], [10.166, 4.332, 14.887], [1.589, 5.031, 16.948], [5.162, 1.528, 18.579], [8.667, 6.491, 18.296], [8.577, 7.822, 22.192], [8.579, 6.573, 20.608], [3.329, 6.526, 22.564], [5.077, 2.57, 22.191], [5.075, 1.321, 20.605], [-0.173, 1.276, 22.558], [10.118, 1.084, 17.528], [6.826, 8.967, 22.616], [8.949, 9.929, 17.118], [5.075, 6.569, 20.608], [6.69, 6.426, 14.625], [8.578, 2.57, 22.191], [1.577, 7.823, 22.196], [8.282, 4.9, 12.926], [6.838, 5.372, 18.952], [-0.172, 5.161, 21.093], [5.079, 9.292, 20.8], [3.329, 5.159, 21.09], [6.828, 1.274, 22.562], [8.524, 5.983, 14.636], [6.828, 5.158, 21.09], [1.576, 6.573, 20.611], [1.578, 2.57, 22.188], [6.829, 10.408, 21.088], [3.328, 3.716, 22.616], [-0.182, 5.233, 18.822], [8.561, 0.427, 15.249], [2.83, 9.989, 13.685], [3.462, 2.619, 15.276], [7.003, 8.392, 14.063], [2.38, 5.61, 13.425], [8.363, 2.722, 19.372], [8.99, 7.624, 13.577], [5.386, 5.28, 13.105], [2.418, 1.966, 11.919], [6.886, 10.061, 15.38], [5.417, 1.393, 14.943], [6.268, 2.762, 10.078], [1.075, 10.205, 17.621]]}, "notes_on_the_results": {"known_limit": "Where our DFT code holds a lanthanide's 4f shell in the core, it uses pslibrary's PAW files with an added f projector. That projector was set by agreement with VASP, so a repeat in VASP isn't wholly independent. "}, "run_times": ["melt and quench of 2 cells with the learned potential PET-MAD, 64 runs (158 atoms): 2,567 to 4,824 s each on 4 vCPUs (AMD EPYC, Intel Xeon).", "r²SCAN relaxation in our DFT code, 128 runs (158 atoms): 110 to 700 s each on 16 vCPUs (AMD EPYC, Intel Xeon).", "HSE06 single point in our DFT code, 4 runs (158 atoms): 462 to 659 s each on 16 vCPUs (AMD EPYC)."]}